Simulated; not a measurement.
{"formula": "Zr3Ir2AuAl3", "space_group": "P-62m", "property": "electric field gradients and quadrupole couplings", "method": {"name": "r²SCAN", "program": "dft", "known_error": "These runs use's own PAW data, which differ from the ground state's."}, "notes": ["The gradients are for atoms at rest. Vzz is the tensor's principal value of largest size. A coupling is the size of eQVzz/h, for the isotope's tabulated quadrupole moment Q (Stone, IAEA, INDC(NDS)-0833, 2021).", "Spin–orbit coupling is left out, which can move the gradients at and beside Ir and Au. In our tests it moved some heavy elements' by next to nothing, and Bi's in Bi₂Se₃ by over half."], "caution": "Some of these results are doubtful; see the notes after them.", "values": {"sites": {"Zr": {"Vzz_1e21_V_per_m2": 7.22, "asymmetry": 0.06, "isotope": "91Zr", "quadrupole_coupling_size_MHz": 30.7, "highest_NQR_line_MHz": 9.21}, "Ir": {"Vzz_1e21_V_per_m2": 46.1, "asymmetry": 0.0, "isotope": "191Ir", "quadrupole_coupling_size_MHz": 909, "highest_NQR_line_MHz": 455}, "Au": {"Vzz_1e21_V_per_m2": 24.7, "asymmetry": 0.0, "Vzz_axis": "along c", "isotope": "197Au", "quadrupole_coupling_size_MHz": 326, "highest_NQR_line_MHz": 163}, "Al": {"Vzz_1e21_V_per_m2": 2.02, "asymmetry": 0.81, "isotope": "27Al", "quadrupole_coupling_size_MHz": 7.15, "highest_NQR_line_MHz": 1.95}}}, "structure": {"cell": {"a": 7.242, "c": 3.513}, "sites": [["Zr", "3f", 0.4041, 0, 0], ["Ir", "2d", "1/3", "2/3", 0.5], ["Au", "1a", 0, 0, 0], ["Al", "3g", 0.7304, 0, 0.5]], "relaxed_in": "r²SCAN", "starting_structure": "a calculated one from the Open Quantum Materials Database"}, "ground_state": {"method": "r²SCAN", "program": "dft", "energy_above_hull_meV_per_atom": 54, "magnetic_order": "none"}, "notes_on_the_results": {"notes": ["By Löwdin's projections in the DFT code, Au's d orbitals hold 9.48 electrons, and dxy + dx²−y² − (dxz + dyz)/2 − dz² is −0.03, with z along the axis of Vzz. These counts move charge from anions to cations, so they compare only between sites with like neighbours, and to about 0.03 electron. A positive imbalance makes Vzz more positive, but uneven p orbitals, which aren't counted, often outweigh it.", "The gradient at Au is less sure than the known error says. Those of linear gold(I) were 11 to 38% too small, and those of square-planar gold(III) up to 1.9 mm/s off, most of all where the measured one is near zero.", "The gradient at Ir is less sure than the known error says.", "At Zr, Ir and Al, a coarser mesh of k-points may change the gradient by up to a quarter, or by 0.04 × 10²¹ V/m² where it is small.", "Where the asymmetry is near 1, Vzz's sign and axis say little."]}, "run_times": {"this_property": ["r²SCAN single point with electric field gradients (9 atoms, 3,312 k-points): 1.8 min on 4 vCPUs (Intel Xeon).", "r²SCAN single point with electric field gradients on a coarser k-mesh as a check (9 atoms, 1,458 k-points): 39 s on 4 vCPUs (Intel Xeon).", "r²SCAN single point (9 atoms, 686 k-points): 24 s on 4 vCPUs (AMD EPYC).", "Together these used 11 vCPU-minutes."]}}